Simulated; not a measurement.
{"material": "amorphous Si₁₁Sb₇Te₅₅Se₂₇", "family": "selector and phase-change alloys", "design": {"base": "Te", "second": "Si", "second_percent": 11, "third": "Se", "third_percent": 27, "fourth": "Sb", "fourth_percent": 7}, "nominal_atomic_percent": {"Sb": 7.0, "Se": 27.0, "Si": 11.0, "Te": 55.0}, "method": "One cell of this glass, which learned potentials quenched from the melt and DFT then relaxed. One cell's values scatter about the glass's. The melts were cooled under a load, which was chosen to bring six trial glasses near their measured densities. So fast a quench leaves more disorder than a real glass has, and the composition may really crystallise or unmix. VASP then calculated the cells in r²SCAN+rVV10 at one k-point, without spin. A cell counts as relaxed if no force is over 0.15 eV/Å. A learned potential proposes how the ions follow a strain or a field, and directions in which it slides are pinned. That can leave one cell's modulus a fifth too high. The moduli are Voigt's averages, an upper bound. Neighbours are counted within 0.4 Å of the sum of their covalent radii but not across four-membered rings, and their means are over the atoms. The mean bond length averages each kind of bond's median. The formation energy is from the elements' crystals and molecules, whose runs had their own cutoff and k-meshes, with no correction. The electrons' responses are plain r²SCAN's. The spectrum is of independent electrons on a finer mesh, with the empty bands raised by HSE06's shift. Tauc's line is fitted where α is 100,000 to 400,000 per cm. The index is at 1550 nm, from that spectrum alone. The index leaves out the defects' absorption, below the Tauc gap or under 0.25 eV in r²SCAN. A nearly gapless cell's index can be a fifth from the others'.", "check_against_measurements": {"summary": "Against measurements on chalcogenide films and glasses, this method's mean error, and its root-mean-square error in a change, were: density 3% low and 4% (32 cases, and 1 with no value); Young's modulus 14% low and 20% (32 cases); index 7% high and 11% (18 cases); dielectric constant κ 4% high and 24% (8 cases, and 2 with no value); Tauc gap 22% low and 29% (27 cases). Over amorphous materials of all sorts, they were 1% high and 2% for 50 bond lengths, and 1% high and 13% for 53 coordination numbers. Between like materials the Tauc gap did no better than predicting no change. There were too few cases to judge dielectric constant κ. No formation energy or thermal conductivity was compared.", "properties": {"density": {"bar": "met", "least_change_taken_as_resolved": "10%"}, "Young's modulus": {"bar": "missed, with an error in a change of 20%, against a bar of 13% and 44% for predicting no change", "least_change_taken_as_resolved": "22%"}, "refractive index": {"bar": "missed, with an error in a change of 11%, against a bar of 3.5% and 22% for predicting no change", "least_change_taken_as_resolved": "13%"}, "mean bond length": {"bar": "missed, with an error in a change of 2.7% among films, against a bar of 2% and 22% for predicting no change", "least_change_taken_as_resolved": "4%"}, "mean coordination number": {"bar": "missed, with an error in a change of 13% (15% among films), against a bar of 10% and 69% for predicting no change", "least_change_taken_as_resolved": "17%"}}, "failed": {"Tauc gap, between like materials": "an error in a change of 29%, against a bar of 9% and 24% for predicting no change"}}, "caution": "Some of these results are doubtful; see the notes after them.", "atoms_in_the_cell": {"Sb": 6, "Se": 27, "Si": 11, "Te": 54}, "density_g_per_cm3": 4.938, "youngs_modulus_gpa": 16.198, "mean_coordination": 2.429, "mean_bond_length_angstrom": 2.62, "formation_energy_ev_per_atom": -0.058, "bulk_modulus_gpa": 13.124, "shear_modulus_gpa": 6.258, "failures": [], "structure_from_the_learned_potential": {"cubic_cell_side_angstrom": 14.826, "positions_angstrom": {"Sb": [[5.043, 13.283, 9.434], [0.631, 9.455, 13.297], [8.625, 14.226, 14.748], [13.082, 7.219, 1.577], [14.261, 3.802, 2.714], [3.621, 6.137, 12.832]], "Se": [[0.871, 3.873, 12.0], [9.757, 12.849, 12.808], [12.277, 4.753, 1.286], [4.832, 4.547, 14.689], [5.982, 6.146, 11.783], [4.165, 2.772, 11.576], [6.766, 0.824, 13.582], [2.743, 8.185, 10.614], [11.172, 0.413, 10.399], [1.332, 12.002, 12.716], [13.392, 14.233, 13.167], [7.649, 2.399, 10.574], [13.308, 3.284, 8.854], [0.53, 9.775, 1.064], [10.299, 11.747, 9.328], [7.358, 13.53, 10.525], [4.718, 0.848, 8.366], [14.615, 6.622, 14.13], [9.508, 3.089, 7.389], [6.673, 12.134, 14.038], [1.155, 0.784, 9.976], [12.244, 3.998, 12.442], [10.457, 1.353, 13.982], [4.028, 13.705, 11.852], [2.181, 3.806, 8.472], [13.589, 6.643, 10.595], [14.025, 12.496, 9.781]], "Si": [[8.085, 3.972, 8.951], [12.873, 6.185, 12.735], [6.18, 13.75, 12.5], [11.194, 14.58, 12.592], [0.491, 2.258, 8.356], [14.049, 12.368, 12.081], [2.168, 2.764, 10.509], [13.8, 4.35, 10.802], [11.96, 13.373, 9.334], [7.322, 7.325, 13.199], [5.521, 2.487, 9.726]], "Te": [[2.33, 11.64, 2.988], [13.397, 1.339, 1.073], [9.815, 1.831, 2.804], [6.933, 12.862, 6.788], [8.334, 9.281, 11.932], [0.392, 9.738, 5.205], [6.437, 8.158, 0.577], [10.945, 7.536, 13.657], [3.844, 8.631, 14.19], [4.997, 11.546, 5.364], [8.326, 10.024, 3.695], [4.219, 5.57, 2.836], [2.093, 2.886, 4.723], [4.368, 12.391, 1.037], [12.911, 6.495, 6.663], [0.264, 1.276, 6.043], [10.174, 12.128, 3.174], [3.422, 5.91, 5.493], [12.837, 14.465, 3.231], [13.529, 12.508, 5.881], [6.188, 3.168, 3.879], [2.447, 9.757, 7.037], [11.356, 7.387, 4.357], [7.738, 1.27, 6.87], [1.122, 0.241, 1.485], [2.328, 7.42, 1.74], [4.48, 0.805, 3.89], [13.222, 9.179, 7.439], [7.525, 6.26, 5.64], [9.047, 5.511, 13.573], [11.492, 10.667, 5.466], [7.609, 9.943, 7.725], [5.736, 4.44, 8.154], [2.84, 13.276, 5.212], [12.526, 3.461, 5.045], [9.207, 8.067, 2.041], [5.328, 8.908, 9.06], [11.529, 11.111, 0.816], [1.777, 7.413, 8.413], [2.911, 3.291, 0.962], [13.957, 11.996, 1.835], [8.759, 0.025, 4.604], [9.225, 7.53, 7.537], [12.716, 10.329, 12.871], [0.226, 6.542, 3.546], [7.564, 3.065, 1.561], [5.771, 10.167, 11.513], [12.01, 14.545, 7.113], [5.285, 7.96, 5.817], [9.256, 5.975, 9.918], [11.225, 9.368, 9.602], [2.549, 1.022, 14.146], [10.287, 4.842, 4.123], [6.2, 13.708, 2.692]]}}, "structure_relaxed_by_dft": {"cubic_cell_side_angstrom": 15.013, "positions_angstrom": {"Sb": [[5.091, 13.569, 9.874], [0.636, 9.545, 13.232], [9.109, 14.545, 14.948], [13.25, 7.421, 0.992], [14.249, 3.813, 2.37], [3.694, 6.111, 13.194]], "Se": [[0.83, 3.62, 12.135], [10.022, 13.059, 12.998], [12.357, 4.813, 0.98], [4.952, 4.662, 14.968], [6.052, 6.256, 12.119], [4.298, 2.999, 11.602], [7.217, 0.991, 13.824], [2.971, 8.173, 10.75], [11.359, 0.334, 10.429], [1.422, 12.043, 12.564], [13.723, 14.328, 13.126], [7.844, 2.616, 10.619], [13.552, 3.092, 8.923], [0.185, 9.738, 0.781], [10.425, 11.923, 9.642], [7.454, 13.683, 10.918], [4.989, 0.86, 8.58], [14.797, 6.627, 14.026], [9.7, 3.169, 7.399], [6.954, 12.464, 14.503], [1.418, 0.731, 9.991], [12.347, 4.057, 12.316], [10.882, 1.377, 14.013], [4.225, 14.113, 12.306], [2.162, 3.858, 8.546], [14.047, 6.546, 10.521], [14.235, 12.669, 9.681]], "Si": [[8.259, 4.083, 8.878], [13.06, 6.21, 12.572], [6.409, 14.075, 12.944], [11.512, 14.728, 12.635], [0.593, 2.185, 8.419], [14.307, 12.455, 11.984], [2.274, 2.778, 10.577], [14.068, 4.24, 10.819], [12.125, 13.475, 9.37], [7.418, 7.389, 13.549], [5.703, 2.611, 9.802]], "Te": [[2.194, 11.44, 3.256], [13.825, 1.264, 0.925], [9.42, 2.126, 2.734], [6.961, 13.053, 6.766], [8.321, 9.428, 12.316], [0.661, 9.602, 5.539], [6.602, 8.173, 0.817], [11.133, 7.675, 13.37], [3.826, 8.692, 14.511], [5.057, 12.184, 4.925], [8.436, 9.061, 4.225], [4.238, 5.832, 3.15], [2.007, 2.864, 4.828], [3.622, 12.558, 1.146], [13.039, 6.774, 7.007], [0.227, 1.193, 6.099], [9.899, 11.838, 3.162], [3.274, 6.417, 5.711], [13.141, 14.593, 3.117], [13.329, 12.656, 5.676], [6.012, 3.415, 4.571], [2.54, 10.335, 7.429], [12.045, 7.26, 4.445], [8.188, 1.025, 6.92], [1.366, 0.113, 1.363], [2.516, 7.877, 2.029], [4.246, 1.218, 4.679], [13.493, 9.443, 7.527], [7.442, 6.767, 5.694], [9.281, 5.695, 13.987], [11.331, 10.738, 5.346], [7.566, 10.34, 7.891], [5.86, 4.543, 8.167], [2.516, 13.488, 5.215], [12.661, 3.312, 4.787], [9.177, 7.558, 2.009], [5.307, 9.171, 9.519], [11.422, 11.168, 0.954], [1.884, 7.811, 8.506], [3.104, 3.442, 1.228], [13.911, 12.148, 1.767], [9.335, 0.071, 4.576], [9.385, 8.021, 7.92], [12.948, 10.46, 12.747], [14.882, 6.92, 3.278], [6.775, 2.531, 2.052], [5.711, 10.286, 12.083], [12.067, 14.635, 7.132], [5.185, 8.385, 6.26], [9.446, 6.051, 9.935], [11.268, 9.49, 9.723], [2.876, 1.283, 14.437], [10.546, 4.933, 4.059], [6.143, 12.892, 2.233]]}}, "notes_on_the_results": {"known_limit": "A later test found that the cells of amorphous Si₁₁Sb₇Te₅₅Se₂₇ have partly unmixed. On average, Te is 80% of the atoms in a cell's richer half and 33% in the other, where a random mix would give about 63% and 47%. The means over the cells may therefore depend on their size, and needn't be a uniform film's. "}, "run_times": ["melt and quench on a learned NEP in LAMMPS, and an anneal on PET-MAD-S 1.6, 6 runs (98 to 102 atoms): 810 to 1,083 s each on 4 vCPUs (AMD EPYC).", "r²SCAN+rVV10 relaxation in VASP, 6 runs (98 to 102 atoms): 749 to 3,822 s each on 16 vCPUs (AMD EPYC).", "a step, with no result, 4 runs: 70 to 165 s each on 16 vCPUs (AMD EPYC, Intel Xeon).", "r²SCAN+rVV10 elastic constants in VASP, 6 runs (98 to 102 atoms): 1,381 to 1,840 s each on 16 vCPUs (AMD EPYC, Intel Xeon).", "HSE06 levels in VASP, 4 runs (98 to 102 atoms): 209 to 308 s each on 16 vCPUs (AMD EPYC, Intel Xeon).", "r²SCAN optical spectrum in VASP, 4 runs (98 to 102 atoms): 484 to 913 s each on 16 vCPUs (AMD EPYC, Intel Xeon)."]}